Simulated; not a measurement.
{"subject": "Diffusion of Ni along the coincidence interface of Ru(0001) with Ta-terminated WC-type TaN(0001)", "series": ["Solutes and the host's own atoms diffusing along the coincidence interface of Ru(0001) with Ta-terminated WC-type TaN(0001), in which the moving element changes", "Diffusion of Ni along interfaces of Ru (hcp), in which the liner or cap changes"], "method": "Plane-wave PAW r²SCAN, at a cutoff of 510 eV, with no spin–orbit coupling, zero-point energy, tunnelling or entropy. The periodic cell has 187 sites and one defect, 10.8 Å from its images. Its size is fixed, as are the atoms at its second interface, 13.0 Å away through the Ru and 10.9 Å on the other side. The perfect crystal's cell has 96 sites, and meshes that are about as dense. A learned potential proposed the defect's forms and the hops between them, some of several atoms at once, from 4.5 Å into the Ru, where heights are negative, to 1.0 Å beyond the interface. The guest wasn't tried on the sites of the TaN or inside that, where it may lie lower. An optimiser of ours then relaxed on r²SCAN's forces the forms that might be lowest, and the forms and saddles of the lowest routes, aiming at 0.03 eV/Å, on 4 k-points and with a Gaussian smearing of 0.25 eV. It passed by those of the host's hops that the potential, corrected by the case's DFT results, put about 0.3 eV or more under their route's top. Hops in which atoms pass from site to site in a ring round the cell were left out. Each relaxed hop was traced from end to end, in steps that move no atom by more than about 1 Å, so a short one may have no points but its ends and its top. No frequencies were calculated. Each energy is a single point on 25 k-points, with a search for lower electronic states, extrapolated from a smearing of 0.15 eV. There the program solves a few k-points and interpolates to the rest, and the search's trials take a coarser mesh. The other methods are such single points on r²SCAN's deciding structures, on 25 k-points, scaled to their own volume of Ru: PBEsol (480 eV, lengths × 0.9954) and RPBE (480 eV, lengths × 1.0116). Lengths, charges and moments are r²SCAN's. A route is a chain of hops that carries Ni on without end, at least partly along the named direction, and its migration barrier is its highest point over that defect's lowest form. A guest and its vacancy or extra atom travel together, within about half the cell's width, so routes on which they part are left out. Each activation energy counts from the lowest state in its own cell, so where the interface binds the mover it can have a higher one than the crystal and still carry more. An activation energy adds the cost of forming that defect from the lowest state of Ni in the same cell, with the host's atoms taken from or given to the perfect crystal.", "known_errors": "In random cases without a gap, a second search, twice as hard and on another potential, changed the easiest direction's value by 0.03 eV on average (2% of the mean value), and by over 0.1 eV in 4 of 32, and the other direction's by 0.02 eV on average (1% of the mean value), and by over 0.1 eV in 3 of 32. In tests, mostly of metals' grain boundaries, a new search in a cell of about twice the area changed the easiest direction's value by 0.15 eV on average (8% of the mean value), and by over 0.1 eV in 7 of 12, and the other direction's by 0.13 eV on average (6% of the mean value), and by over 0.1 eV in 3 of 11. One ordered boundary or interface at 0 K isn't a real one, which is more disordered and has many routes.", "lab_check": "This sort missed its lab check, of activation energies along wires' interfaces. Differences between liners or caps were off by 0.39 eV, or 128% of their measured size. Real liners and caps are often amorphous, and ours are crystals.", "clean_interface": {"method": "r²SCAN", "surface_cells_of_wire_and_partner": [16, 13], "angle_between_their_shortest_lattice_vectors_deg": 13.9, "wire_strain_percent": 0, "partner_principal_strains_percent": [2.2, 2.2], "wire_thickness_A": 13.0, "partner_thickness_A": 10.9, "wire_atoms_in_a_full_layer": 16, "wire_atoms_added_at_the_interface": 0, "wires_outer_layers": [{"atoms": 16, "spacing_from_the_partners_first_layer_A": 2.29}], "pairs_across_the_interface": {"Ru-N": {"shortest_A": 3.73}, "Ru-Ta": {"shortest_A": 2.5, "within_3.79_A": {"pairs_per_nm2": 53.3, "mean_A": 3.03}}}, "work_of_separation_J_m2": 5.61, "work_of_parting_one_layer_within_the_wire_J_m2": 4.87, "found_by": "learned potentials' searches over translations and the number of the wire's atoms, with the lowest forms relaxed in r²SCAN. The orientation and termination were chosen, and the interface was kept sharp."}, "doubts": ["Some of these results are doubtful; see the notes after them."], "in_the_perfect_crystal": [{"defect": "Ni on a site", "searched": {"PET-MAD": {"starts": 5, "forms": 1}, "r²SCAN": {"forms": 1}}, "forms": [{"form": "A", "Ni": {"neighbours_A": {"Ru": [2.63, 2.63, 2.63, 2.63, 2.63, 2.63, 2.69, 2.69, 2.69, 2.69, 2.7, 2.7]}, "next_atom_beyond_those_A": 3.78, "Voronoi_volume_A3": 13.3, "from_the_nearest_Ru_site_A": 0.0, "Bader_charge_e": 0.02, "moment_muB": -0.0}, "over_the_lowest_form_eV": {"r²SCAN": 0.0}}], "lowest_form_over_the_lowest_state_of_Ni_here_eV": {"r²SCAN": 0.0, "PBEsol": 0.0, "RPBE": 0.0}}, {"defect": "Ni in place of Ru, with one Ru vacancy", "searched": {"PET-MAD": {"starts": 40, "forms": 11, "paths": 31}, "r²SCAN": {"forms": 9, "paths": 3, "further_tops_looked_at": 2}}, "forms": [{"form": "A", "Ni": {"neighbours_A": {"Ru": [2.62, 2.62, 2.62, 2.63, 2.63, 2.66, 2.66, 2.68, 2.68, 2.69, 2.69]}, "next_atom_beyond_those_A": 3.76, "Voronoi_volume_A3": 14.2, "from_the_nearest_Ru_site_A": 0.01, "Bader_charge_e": 0.01, "moment_muB": 0.0}, "emptiest_Ru_site_before_it_was_emptied": {"neighbours_A": {"Ru": [2.64, 2.64, 2.64, 2.64, 2.64, 2.64, 2.7, 2.7, 2.7, 2.7, 2.7, 2.7]}, "next_atom_beyond_those_A": 3.78, "Voronoi_volume_A3": 13.5}, "nearest_atom_to_that_site_now_A": 2.59, "Ni_to_that_A": 2.65, "over_the_lowest_form_eV": {"r²SCAN": 0.0}}, {"form": "B", "Ni": {"neighbours_A": {"Ru": [2.62, 2.62, 2.62, 2.62, 2.63, 2.63, 2.68, 2.68, 2.69, 2.69, 2.72]}, "next_atom_beyond_those_A": 3.77, "Voronoi_volume_A3": 14.2, "from_the_nearest_Ru_site_A": 0.01, "Bader_charge_e": -0.0, "moment_muB": 0.0}, "emptiest_Ru_site_before_it_was_emptied": {"neighbours_A": {"Ru": [2.64, 2.64, 2.64, 2.64, 2.64, 2.64, 2.7, 2.7, 2.7, 2.7, 2.7, 2.7]}, "next_atom_beyond_those_A": 3.78, "Voronoi_volume_A3": 13.5}, "nearest_atom_to_that_site_now_A": 2.61, "Ni_to_that_A": 2.72, "over_the_lowest_form_eV": {"r²SCAN": 0.0}}, {"form": "C", "Ni": {"neighbours_A": {"Ru": [2.63, 2.63, 2.63, 2.63, 2.63, 2.63, 2.69, 2.69, 2.69, 2.69, 2.7, 2.7]}, "next_atom_beyond_those_A": 3.78, "Voronoi_volume_A3": 13.3, "from_the_nearest_Ru_site_A": 0.0, "Bader_charge_e": 0.02, "moment_muB": 0.0}, "emptiest_Ru_site_before_it_was_emptied": {"neighbours_A": {"Ru": [2.64, 2.64, 2.64, 2.64, 2.64, 2.64, 2.7, 2.7, 2.7, 2.7, 2.7, 2.7]}, "next_atom_beyond_those_A": 3.78, "Voronoi_volume_A3": 13.5}, "nearest_atom_to_that_site_now_A": 2.61, "Ni_to_that_A": 4.69, "over_the_lowest_form_eV": {"r²SCAN": 0.07}}], "lowest_form_over_the_lowest_state_of_Ni_here_eV": {"r²SCAN": 2.73, "PBEsol": 2.95, "RPBE": 2.56}, "main_hops": [{"hop": 1, "between_forms": ["B", "B"], "atoms_that_move_A": [["Ni", 2.73]], "Ni_at_the_top": {"neighbours_A": {"Ru": [2.33, 2.41, 2.41, 2.53, 2.8, 2.8, 2.8, 2.8]}, "next_atom_beyond_those_A": 3.47, "Voronoi_volume_A3": 16.4, "Bader_charge_e": 0.1, "moment_muB": -0.0}, "top_over_its_two_ends_eV": {"r²SCAN": [1.58, 1.58]}, "top_over_the_lowest_form_eV": {"r²SCAN": 1.58}}, {"hop": 2, "between_forms": ["B", "B"], "atoms_that_move_A": [["Ru", 2.66]], "Ru_at_the_top": {"neighbours_A": {"Ni": [2.38], "Ru": [2.45, 2.45, 2.56, 2.76, 2.76, 2.76, 2.77]}, "next_atom_beyond_those_A": 3.42, "Voronoi_volume_A3": 16.6, "Bader_charge_e": 0.07, "moment_muB": 0.35}, "top_over_its_two_ends_eV": {"r²SCAN": [2.06, 2.06]}, "top_over_the_lowest_form_eV": {"r²SCAN": 2.06}}, {"hop": 3, "between_forms": ["A", "B"], "atoms_that_move_A": [["Ru", 2.56]], "Ru_at_the_top": {"neighbours_A": {"Ru": [2.42, 2.46, 2.49], "Ni": [2.44]}, "next_atom_beyond_those_A": 2.86, "Voronoi_volume_A3": 17.2, "Bader_charge_e": 0.09, "moment_muB": 0.91}, "top_over_its_two_ends_eV": {"r²SCAN": [2.08, 2.08]}, "top_over_the_lowest_form_eV": {"r²SCAN": 2.08}}], "lowest_route_in_any_direction": {"hops_in_a_repeat": 5, "repeat_A": 2.7, "highest_hop": 3, "migration_barrier_eV": {"r²SCAN": 2.08, "PBEsol": 2.16, "RPBE": 1.96}}}, {"defect": "Ni as an interstitial, or on a site beside an interstitial Ru atom", "not_calculated": "The learned potential put this defect's forms, and any routes that it found, over 1 eV above another's."}], "at_the_interface": [{"defect": "Ni on a site", "searched": {"PET-MAD": {"starts": 28, "forms": 12}, "r²SCAN": {"forms": 4}}, "forms": [{"form": "A", "Ni": {"height_A": -1.38, "neighbours_A": {"Ta": [2.45], "Ru": [2.5, 2.52, 2.53, 2.59, 2.6, 2.63, 2.64, 2.68, 2.69]}, "next_atom_beyond_those_A": 3.65, "Voronoi_volume_A3": 13.2, "from_the_nearest_Ru_site_A": 0.23, "Bader_charge_e": -0.23, "moment_muB": 0.0}, "over_the_lowest_form_eV": {"r²SCAN": 0.0}}], "lowest_form_over_the_lowest_state_of_Ni_here_eV": {"r²SCAN": 0.0, "PBEsol": 0.0, "RPBE": 0.0}}, {"defect": "Ni in place of Ru, with one Ru vacancy", "searched": {"PET-MAD": {"starts": 292, "forms": 266, "paths": 202}, "r²SCAN": {"forms": 20, "paths": 9, "further_tops_looked_at": 4}}, "forms": [{"form": "A", "Ni": {"height_A": -1.31, "neighbours_A": {"Ta": [2.45], "Ru": [2.49, 2.54, 2.55, 2.57, 2.65, 2.67, 2.68, 2.76]}, "next_atom_beyond_those_A": 3.47, "Voronoi_volume_A3": 14.6, "from_the_nearest_Ru_site_A": 0.11, "Bader_charge_e": -0.23, "moment_muB": 0.0}, "emptiest_Ru_site_before_it_was_emptied": {"height_A": -1.25, "neighbours_A": {"Ta": [2.5], "Ru": [2.56, 2.6, 2.63, 2.64, 2.64, 2.64, 2.71, 2.73, 2.79]}, "next_atom_beyond_those_A": 3.45, "Voronoi_volume_A3": 14.2}, "nearest_atom_to_that_site_now_A": 2.3, "Ni_to_that_A": 2.73, "over_the_lowest_form_eV": {"r²SCAN": 0.0}}, {"form": "B", "Ni": {"height_A": -1.31, "neighbours_A": {"Ta": [2.45], "Ru": [2.52, 2.53, 2.55, 2.63, 2.64, 2.65, 2.65, 2.8]}, "next_atom_beyond_those_A": 3.52, "Voronoi_volume_A3": 14.7, "from_the_nearest_Ru_site_A": 0.13, "Bader_charge_e": -0.21, "moment_muB": 0.0}, "emptiest_Ru_site_before_it_was_emptied": {"height_A": -1.25, "neighbours_A": {"Ta": [2.5], "Ru": [2.56, 2.6, 2.63, 2.64, 2.64, 2.64, 2.71, 2.73, 2.79]}, "next_atom_beyond_those_A": 3.45, "Voronoi_volume_A3": 14.2}, "nearest_atom_to_that_site_now_A": 2.29, "Ni_to_that_A": 2.53, "over_the_lowest_form_eV": {"r²SCAN": 0.02}}, {"form": "C", "Ni": {"height_A": -1.23, "neighbours_A": {"Ta": [2.49], "Ru": [2.51, 2.55, 2.56, 2.6, 2.63, 2.63, 2.75, 2.83]}, "next_atom_beyond_those_A": 3.21, "Voronoi_volume_A3": 14.4, "from_the_nearest_Ru_site_A": 0.11, "Bader_charge_e": -0.24, "moment_muB": 0.0}, "emptiest_Ru_site_before_it_was_emptied": {"height_A": -1.25, "neighbours_A": {"Ta": [2.5], "Ru": [2.56, 2.6, 2.63, 2.64, 2.64, 2.64, 2.71, 2.73, 2.79]}, "next_atom_beyond_those_A": 3.45, "Voronoi_volume_A3": 14.2}, "nearest_atom_to_that_site_now_A": 2.27, "Ni_to_that_A": 2.87, "over_the_lowest_form_eV": {"r²SCAN": 0.09}}, {"form": "D", "Ni": {"height_A": -1.21, "neighbours_A": {"Ru": [2.44, 2.5, 2.55, 2.57, 2.57, 2.64, 2.69, 2.79, 3.05], "Ta": [2.54, 3.15, 3.18]}, "next_atom_beyond_those_A": 3.57, "Voronoi_volume_A3": 13.6, "from_the_nearest_Ru_site_A": 0.07, "Bader_charge_e": -0.17, "moment_muB": 0.0}, "emptiest_Ru_site_before_it_was_emptied": {"height_A": -1.16, "neighbours_A": {"Ta": [2.52, 3.14, 3.21], "Ru": [2.62, 2.62, 2.63, 2.63, 2.67, 2.69, 2.74, 2.76, 2.79]}, "next_atom_beyond_those_A": 3.67, "Voronoi_volume_A3": 14.3}, "nearest_atom_to_that_site_now_A": 2.06, "Ni_to_that_A": 5.35, "over_the_lowest_form_eV": {"r²SCAN": 0.82}}, {"form": "E", "Ni": {"height_A": -1.09, "neighbours_A": {"Ru": [2.59, 2.61, 2.64, 2.65, 2.66, 2.66, 2.69, 2.82], "Ta": [2.65, 2.73, 3.16]}, "next_atom_beyond_those_A": 3.67, "Voronoi_volume_A3": 15.2, "from_the_nearest_Ru_site_A": 0.06, "Bader_charge_e": -0.22, "moment_muB": 0.0}, "emptiest_Ru_site_before_it_was_emptied": {"height_A": -1.16, "neighbours_A": {"Ta": [2.52, 3.14, 3.21], "Ru": [2.62, 2.62, 2.63, 2.63, 2.67, 2.69, 2.74, 2.76, 2.79]}, "next_atom_beyond_those_A": 3.67, "Voronoi_volume_A3": 14.3}, "nearest_atom_to_that_site_now_A": 2.08, "Ni_to_that_A": 2.62, "over_the_lowest_form_eV": {"r²SCAN": 1.05}}], "lowest_form_over_the_lowest_state_of_Ni_here_eV": {"r²SCAN": 1.6, "PBEsol": 1.71, "RPBE": 1.49}, "main_hops": [{"hop": 1, "between_forms": ["D", "E"], "atoms_that_move_A": [["Ru", 2.76], ["Ni", 2.57]], "Ni_at_the_top": {"height_A": -0.98, "neighbours_A": {"Ru": [2.43, 2.46, 2.5, 2.68, 2.85, 2.99], "Ta": [2.55, 2.73, 2.86]}, "next_atom_beyond_those_A": 3.11, "Voronoi_volume_A3": 14.9, "Bader_charge_e": -0.3, "moment_muB": 0.0}, "top_over_its_two_ends_eV": {"r²SCAN": [1.8, 1.57]}, "top_over_the_lowest_form_eV": {"r²SCAN": 2.62}}], "lowest_route_along_[2-1-10]": {"highest_hop": 1, "migration_barrier_eV": {"r²SCAN": 2.62, "PBEsol": 2.75, "RPBE": 2.4}}, "lowest_route_along_[01-10]": {"highest_hop": 1, "migration_barrier_eV": {"r²SCAN": 2.62, "PBEsol": 2.75, "RPBE": 2.4}}}, {"defect": "Ni as an interstitial, or on a site beside an interstitial Ru atom", "not_calculated": "The learned potential put this defect's forms, and any routes that it found, over 1 eV above another's."}], "result": {"in the perfect crystal": {"carried_in_r²SCAN_by": "Ni in place of Ru, with one Ru vacancy", "activation_energy_eV": {"r²SCAN": 4.82, "PBEsol": 5.11, "RPBE": 4.52}}, "along [2-1-10]": {"carried_in_r²SCAN_by": "Ni in place of Ru, with one Ru vacancy", "activation_energy_eV": {"r²SCAN": 4.22, "PBEsol": 4.46, "RPBE": 3.89}}, "along [01-10]": {"carried_in_r²SCAN_by": "Ni in place of Ru, with one Ru vacancy", "activation_energy_eV": {"r²SCAN": 4.22, "PBEsol": 4.46, "RPBE": 3.89}}, "segregation_energy_eV_negative_if_bound": {"r²SCAN": -0.74, "PBEsol": -0.72, "RPBE": -0.64}, "easiest_top_over_the_lowest_state_in_the_perfect_crystal_eV": {"r²SCAN": 3.48, "PBEsol": 3.74, "RPBE": 3.25}, "easiest_direction_less_the_perfect_crystal_eV": {"r²SCAN": -0.6, "PBEsol": -0.65, "RPBE": -0.63}, "agreement": "The methods agree on the sign. In r²SCAN, PBEsol and RPBE the activation energy is lower along the interface. They span 0.05 eV, or 8% of the largest.", "with_the_segregation_energy_counted": {"about": "That difference plus the segregation energy is the change in the activation energy of the flux of Ni, while it's dilute and in equilibrium with the perfect crystal. A strongly bound one soon fills its sites, and then gains less.", "easiest_direction_less_the_perfect_crystal_eV": {"r²SCAN": -1.34, "PBEsol": -1.37, "RPBE": -1.27}, "agreement": "The methods agree on the sign. In r²SCAN, PBEsol and RPBE that flux has a lower activation energy along the interface. They span 0.10 eV, or 7% of the largest."}, "log10_rates": {"about": "The common logarithm of (kT/h) exp(−E/kT), per second, with that activation energy as E. The prefactor is assumed, and entropies and correlation are left out, so it may be off by a few powers of ten.", "at_100_C": {"easiest direction": {"r²SCAN": -44.1, "PBEsol": -47.3, "RPBE": -39.6, "spread": 7.7}, "perfect crystal": {"r²SCAN": -52.2, "PBEsol": -56.1, "RPBE": -48.2, "spread": 7.9}}, "at_400_C": {"easiest direction": {"r²SCAN": -18.4, "PBEsol": -20.2, "RPBE": -16.0, "spread": 4.2}, "perfect crystal": {"r²SCAN": -22.9, "PBEsol": -25.1, "RPBE": -20.7, "spread": 4.4}}}}, "structures": {"of": "Ni in place of Ru, with one Ru vacancy, at the interface, relaxed in r²SCAN", "cell_A": [[10.8172, 0.0, 0.0], [-5.4086, 9.368, 0.0], [-5.4086, 3.1227, 23.8692]], "interface_at_z_A": 11.93, "symbols": "N N N N N N N N N N N N N Ta Ta Ta Ta Ta Ta Ta Ta Ta Ta Ta Ta Ta Ru Ru Ru Ru Ru Ru Ru Ru Ru Ru Ru Ru Ru Ru Ru Ru Ta Ta Ta Ta Ta Ta Ta Ta Ta Ta Ta Ta Ta N N N N N N N N N N N N N Ta Ta Ta Ta Ta Ta Ta Ta Ta Ta Ta Ta Ta N N N N N N N N N N N N N Ta Ta Ta Ta Ta Ta Ta Ta Ta Ta Ta Ta Ta Ru Ru Ru Ru Ru Ru Ru Ru Ru Ru Ru Ru Ru Ru Ru Ru Ru Ru Ru Ru Ru Ru Ru Ru Ru Ru Ru Ru Ru Ru Ru Ru Ru Ru Ru Ru Ru Ru Ru Ru Ru Ru Ru Ru Ru Ru Ru Ru Ru Ru Ru Ru Ru Ru Ru Ru Ru Ru Ru Ru Ru Ru Ru Ru Ru Ru Ru Ru Ru Ru Ru Ru Ru Ru Ru Ru Ru Ru Ni", "lowest_form_A": [[-4.16, 4.31, 20.25], [-6.24, 6.51, 20.22], [3.75, 3.62, 20.25], [2.49, 8.67, 20.22], [1.67, 5.8, 20.26], [0.85, 2.87, 20.22], [0.4, 10.81, 20.25], [-0.45, 7.92, 20.26], [-1.23, 5.02, 20.26], [-7.48, 11.51, 20.22], [-2.53, 10.08, 20.22], [-3.35, 7.19, 20.22], [-5.41, 9.37, 20.2], [-2.44, 3.79, 21.71], [-4.62, 5.99, 21.71], [5.4, 3.12, 21.71], [-6.66, 8.22, 21.67], [3.34, 5.36, 21.71], [-2.89, 11.74, 21.71], [-8.73, 10.37, 21.71], [1.23, 7.56, 21.71], [0.52, 4.52, 21.71], [-5.78, 11.02, 21.67], [-0.91, 9.58, 21.71], [-1.76, 6.65, 21.71], [-3.8, 8.86, 21.67], [-4.06, 8.63, 0.07], [-0.05, 1.54, 0.07], [-1.35, 3.87, 0.1], [-2.65, 6.15, 0.1], [-1.39, 8.6, 0.1], [2.66, 1.69, 0.11], [1.4, 4.0, 0.1], [-0.0, 6.24, 0.09], [1.24, 8.59, 0.1], [5.3, 1.58, 0.25], [4.12, 3.98, 0.25], [2.72, 6.27, 0.1], [4.09, 8.56, 0.07], [8.02, 1.46, 0.11], [6.79, 3.8, 0.25], [5.54, 6.21, 0.11], [-2.43, 3.83, 13.06], [-4.61, 6.02, 13.05], [5.4, 3.16, 13.1], [-6.65, 8.24, 13.09], [3.33, 5.39, 13.06], [2.5, 2.41, 13.07], [2.1, 10.4, 13.07], [1.26, 7.6, 13.07], [0.48, 4.59, 13.0], [-5.78, 11.05, 13.09], [-0.9, 9.64, 13.1], [-1.7, 6.75, 12.9], [-3.79, 8.88, 13.08], [-4.15, 4.34, 14.52], [4.58, 6.53, 14.55], [3.75, 3.64, 14.53], [2.51, 8.7, 14.57], [1.66, 5.82, 14.51], [0.85, 2.91, 14.53], [0.41, 10.84, 14.54], [-0.43, 7.96, 14.5], [-1.23, 5.08, 14.47], [-2.06, 2.17, 14.56], [-2.53, 10.11, 14.56], [-3.32, 7.21, 14.5], [-5.41, 9.39, 14.57], [-2.49, 3.86, 15.94], [-4.57, 6.02, 15.94], [5.41, 3.14, 15.95], [-6.66, 8.19, 15.96], [3.33, 5.32, 15.94], [2.5, 2.43, 15.95], [2.08, 10.35, 15.96], [1.24, 7.47, 15.94], [0.42, 4.6, 15.92], [-5.82, 11.07, 15.96], [-0.84, 9.63, 15.95], [-1.66, 6.74, 15.9], [-3.74, 8.9, 15.95], [-4.15, 4.34, 17.39], [-6.24, 6.5, 17.38], [3.75, 3.62, 17.39], [2.49, 8.66, 17.39], [1.66, 5.78, 17.38], [0.84, 2.91, 17.38], [0.41, 10.82, 17.39], [-0.43, 7.94, 17.38], [-1.24, 5.06, 17.37], [-7.49, 11.55, 17.39], [-2.5, 10.1, 17.39], [-3.32, 7.21, 17.37], [-5.41, 9.38, 17.38], [-2.49, 3.85, 18.82], [-4.57, 6.01, 18.82], [5.41, 3.13, 18.83], [-6.66, 8.18, 18.81], [3.33, 5.3, 18.82], [-2.91, 11.78, 18.82], [-8.74, 10.34, 18.82], [1.24, 7.46, 18.83], [0.42, 4.58, 18.82], [-5.82, 11.06, 18.81], [-0.84, 9.61, 18.82], [-1.67, 6.72, 18.82], [-3.75, 8.89, 18.81], [-5.42, 9.35, 2.25], [-1.39, 2.29, 2.26], [-2.7, 4.65, 2.27], [-4.04, 7.03, 2.27], [-2.73, 9.39, 2.25], [1.31, 2.33, 2.27], [-0.01, 4.66, 2.23], [-1.36, 7.02, 2.24], [-0.03, 9.35, 2.28], [4.01, 2.35, 2.33], [2.71, 4.69, 2.28], [1.35, 7.01, 2.23], [2.7, 9.32, 2.27], [6.75, 2.28, 2.33], [5.44, 4.68, 2.33], [4.09, 7.01, 2.26], [4.05, 8.55, 4.39], [8.1, 1.51, 4.4], [6.76, 3.86, 4.42], [5.41, 6.23, 4.39], [-4.06, 8.57, 4.4], [-0.02, 1.53, 4.39], [-1.36, 3.87, 4.39], [-2.71, 6.22, 4.38], [-1.37, 8.56, 4.38], [2.68, 1.54, 4.39], [1.34, 3.88, 4.37], [-0.01, 6.22, 4.35], [1.34, 8.55, 4.39], [5.39, 1.53, 4.42], [4.05, 3.89, 4.42], [2.7, 6.22, 4.38], [2.69, 9.31, 6.57], [6.75, 2.29, 6.56], [5.4, 4.65, 6.56], [4.05, 6.98, 6.55], [-5.42, 9.33, 6.55], [-1.38, 2.3, 6.55], [-2.72, 4.65, 6.53], [-4.06, 7.0, 6.56], [-2.7, 9.34, 6.56], [1.33, 2.3, 6.56], [-0.03, 4.65, 6.53], [-1.36, 7.0, 6.52], [-0.01, 9.32, 6.56], [4.04, 2.3, 6.56], [2.69, 4.64, 6.54], [1.34, 6.97, 6.54], [4.06, 8.52, 8.68], [8.1, 1.48, 8.69], [6.74, 3.85, 8.67], [5.42, 6.21, 8.66], [-4.07, 8.57, 8.68], [-0.05, 1.51, 8.67], [-1.4, 3.86, 8.65], [-2.68, 6.24, 8.62], [-1.37, 8.51, 8.7], [2.67, 1.54, 8.68], [1.3, 3.86, 8.62], [-0.07, 6.2, 8.63], [1.34, 8.49, 8.67], [5.4, 1.5, 8.68], [4.05, 3.85, 8.67], [2.73, 6.17, 8.66], [2.69, 9.17, 10.85], [6.7, 2.28, 10.82], [5.4, 4.58, 10.82], [4.12, 6.91, 10.82], [-5.44, 9.33, 10.85], [-1.44, 2.31, 10.83], [-2.76, 4.73, 10.76], [-3.93, 7.05, 10.8], [-2.68, 9.4, 10.83], [1.24, 2.35, 10.82], [0.04, 9.28, 10.83], [4.1, 2.29, 10.82], [2.65, 4.52, 10.78], [1.3, 6.76, 10.74], [-0.11, 4.64, 10.63]], "top_of_the_easiest_route_A": [[-4.16, 4.31, 20.25], [-6.24, 6.51, 20.22], [3.75, 3.62, 20.25], [2.49, 8.67, 20.22], [1.67, 5.8, 20.26], [0.85, 2.87, 20.22], [0.4, 10.81, 20.25], [-0.45, 7.92, 20.26], [-1.23, 5.02, 20.26], [-7.48, 11.51, 20.22], [-2.53, 10.08, 20.22], [-3.35, 7.19, 20.22], [-5.41, 9.37, 20.2], [-2.44, 3.79, 21.71], [-4.62, 5.99, 21.71], [5.4, 3.12, 21.71], [-6.66, 8.22, 21.67], [3.34, 5.36, 21.71], [-2.89, 11.74, 21.71], [-8.73, 10.37, 21.71], [1.23, 7.56, 21.71], [0.52, 4.52, 21.71], [-5.78, 11.02, 21.67], [-0.91, 9.58, 21.71], [-1.76, 6.65, 21.71], [-3.8, 8.86, 21.67], [-4.06, 8.63, 0.07], [-0.05, 1.54, 0.07], [-1.35, 3.87, 0.1], [-2.65, 6.15, 0.1], [-1.39, 8.6, 0.1], [2.66, 1.69, 0.11], [1.4, 4.0, 0.1], [-0.0, 6.24, 0.09], [1.24, 8.59, 0.1], [5.3, 1.58, 0.25], [4.12, 3.98, 0.25], [2.72, 6.27, 0.1], [4.09, 8.56, 0.07], [8.02, 1.46, 0.11], [6.79, 3.8, 0.25], [5.54, 6.21, 0.11], [-2.53, 3.87, 12.99], [-4.7, 6.07, 13.06], [5.41, 3.22, 13.01], [-6.7, 8.26, 13.11], [3.2, 5.36, 13.14], [2.48, 2.42, 13.04], [2.07, 10.39, 13.04], [1.2, 7.5, 12.96], [0.41, 4.53, 13.08], [-5.82, 11.05, 13.08], [-0.9, 9.6, 13.06], [-1.79, 6.71, 13.08], [-3.8, 8.91, 13.11], [-4.21, 4.36, 14.52], [4.51, 6.53, 14.57], [3.7, 3.64, 14.53], [2.44, 8.69, 14.52], [1.59, 5.81, 14.55], [0.82, 2.89, 14.56], [0.37, 10.84, 14.48], [-0.47, 7.93, 14.51], [-1.29, 5.05, 14.53], [-2.1, 2.19, 14.52], [-2.54, 10.1, 14.55], [-3.4, 7.22, 14.56], [-5.44, 9.39, 14.58], [-2.53, 3.86, 15.92], [-4.62, 6.02, 15.95], [5.37, 3.14, 15.92], [-6.7, 8.19, 15.96], [3.29, 5.31, 15.97], [2.47, 2.42, 15.94], [2.04, 10.35, 15.93], [1.2, 7.47, 15.92], [0.38, 4.58, 15.95], [-5.85, 11.07, 15.95], [-0.87, 9.63, 15.94], [-1.7, 6.73, 15.95], [-3.78, 8.9, 15.96], [-4.18, 4.33, 17.38], [-6.27, 6.5, 17.39], [3.72, 3.62, 17.39], [2.46, 8.66, 17.38], [1.63, 5.79, 17.39], [0.81, 2.9, 17.39], [0.39, 10.82, 17.38], [-0.44, 7.94, 17.38], [-1.27, 5.05, 17.39], [-7.52, 11.54, 17.38], [-2.52, 10.1, 17.39], [-3.35, 7.21, 17.39], [-5.44, 9.38, 17.39], [-2.51, 3.84, 18.82], [-4.59, 6.0, 18.82], [5.39, 3.13, 18.82], [-6.68, 8.18, 18.81], [3.31, 5.3, 18.83], [-2.92, 11.78, 18.82], [-8.76, 10.34, 18.82], [1.22, 7.46, 18.82], [0.41, 4.57, 18.83], [-5.84, 11.06, 18.81], [-0.86, 9.61, 18.82], [-1.68, 6.72, 18.83], [-3.76, 8.89, 18.81], [-5.39, 9.35, 2.24], [-1.36, 2.29, 2.25], [-2.68, 4.66, 2.29], [-4.02, 7.03, 2.27], [-2.71, 9.39, 2.26], [1.34, 2.34, 2.27], [0.01, 4.67, 2.24], [-1.34, 7.01, 2.23], [-0.01, 9.35, 2.28], [4.03, 2.36, 2.32], [2.73, 4.69, 2.28], [1.37, 7.01, 2.24], [2.73, 9.32, 2.27], [6.77, 2.29, 2.32], [5.46, 4.69, 2.34], [4.12, 7.0, 2.26], [4.1, 8.56, 4.39], [8.15, 1.5, 4.38], [6.81, 3.87, 4.4], [5.46, 6.24, 4.42], [-4.02, 8.56, 4.4], [0.03, 1.53, 4.38], [-1.32, 3.87, 4.38], [-2.66, 6.23, 4.41], [-1.33, 8.56, 4.39], [2.71, 1.54, 4.39], [1.38, 3.89, 4.37], [0.03, 6.22, 4.38], [1.38, 8.55, 4.37], [5.43, 1.52, 4.41], [4.09, 3.89, 4.41], [2.75, 6.23, 4.4], [2.76, 9.3, 6.56], [6.82, 2.3, 6.51], [5.48, 4.65, 6.55], [4.13, 6.98, 6.56], [-5.35, 9.34, 6.55], [-1.31, 2.28, 6.51], [-2.65, 4.65, 6.55], [-3.98, 6.98, 6.61], [-2.66, 9.35, 6.55], [1.39, 2.32, 6.54], [0.04, 4.65, 6.52], [-1.31, 7.0, 6.55], [0.06, 9.32, 6.55], [4.1, 2.29, 6.5], [2.76, 4.66, 6.52], [1.41, 6.96, 6.56], [4.15, 8.56, 8.68], [8.17, 1.48, 8.64], [6.84, 3.88, 8.61], [5.54, 6.15, 8.76], [-3.98, 8.59, 8.69], [0.07, 1.54, 8.68], [-1.31, 3.83, 8.59], [-2.58, 6.15, 8.81], [-1.3, 8.62, 8.66], [2.72, 1.57, 8.64], [1.41, 3.95, 8.61], [0.09, 6.16, 8.67], [1.42, 8.48, 8.64], [5.49, 1.53, 8.62], [2.81, 6.15, 8.71], [2.76, 9.19, 10.8], [6.83, 2.33, 10.75], [4.02, 4.63, 10.95], [4.24, 7.07, 10.86], [-5.3, 9.42, 10.86], [-1.43, 2.23, 10.76], [-3.78, 7.18, 10.9], [-2.65, 9.55, 10.85], [1.13, 2.84, 10.91], [-1.01, 4.79, 10.93], [-0.94, 7.28, 10.8], [0.22, 9.46, 10.8], [4.2, 2.21, 10.74], [4.11, 3.83, 8.57], [1.46, 5.78, 10.98], [-4.12, 4.74, 10.96]]}, "notes_on_the_results": {"doubts": ["For Ni in place of Ru, with one Ru vacancy, at the interface: the host can rebuild around it into a structure that is 0.61 eV lower in r²SCAN, at the relaxations' settings. That was set aside, so its forms here are only metastable, and a route through rebuilt ones might have a lower top."]}, "run_times": ["search for forms and paths on the learned potential PET-MAD, 13 runs (95 to 187 atoms): 2 to 3,339 s each on 8 vCPUs (AMD EPYC, AMD EPYC 9755, Intel Xeon).", "search for forms and paths on the learned potential PET-MAD, 2 runs (186 to 188 atoms): 3,423 to 9,749 s each on 16 vCPUs (AMD EPYC 9755).", "force constants on the learned potential PET-MAD, from which DFT's optimiser starts, 20 runs (186 to 187 atoms): 58 to 242 s each on 8 vCPUs (AMD EPYC 9755).", "r²SCAN relaxations of forms, paths and saddles in the DFT code, 21 runs (186 to 187 atoms): 45 to 227 s each on one H100.", "r²SCAN single point, with a search for lower electronic states, in the DFT code, 14 runs (95 to 187 atoms): 27 to 85 s each on one H100.", "PBEsol stresses of the perfect crystal, for its lattice, in the DFT code (2 atoms): 13 s on 16 vCPUs (AMD EPYC).", "PBEsol single point, with a search for lower electronic states, in the DFT code, 9 runs (95 to 187 atoms): 20 to 71 s each on one H100.", "RPBE stresses of the perfect crystal, for its lattice, in the DFT code (2 atoms): 13 s on 16 vCPUs (AMD EPYC).", "RPBE single point, with a search for lower electronic states, in the DFT code, 9 runs (95 to 187 atoms): 22 to 49 s each on one H100.", "r²SCAN single point, with a search for lower electronic states, in the DFT code (187 atoms): 1,473 s on 16 vCPUs (AMD EPYC).", "PBEsol single point, with a search for lower electronic states, in the DFT code (187 atoms): 732 s on 16 vCPUs (AMD EPYC).", "RPBE single point, with a search for lower electronic states, in the DFT code (187 atoms): 867 s on 16 vCPUs (AMD EPYC).", "r²SCAN relaxations of forms, paths and saddles in the DFT code, 12 runs (95 to 96 atoms): 646 to 2,681 s each on 8 vCPUs (AMD EPYC 9755).", "r²SCAN single point, with a search for lower electronic states, in the DFT code (96 atoms): 584 s on 8 vCPUs (AMD EPYC).", "PBEsol single point, with a search for lower electronic states, in the DFT code (96 atoms): 355 s on 8 vCPUs (AMD EPYC).", "RPBE single point, with a search for lower electronic states, in the DFT code (96 atoms): 338 s on 8 vCPUs (AMD EPYC)."]}